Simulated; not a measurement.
{"formula": "Y3AlS6", "space_group": "Cmc2_1", "property": "orbital make-up of the electronic states", "method": {"name": "r²SCAN, with Löwdin's projections of the states", "program": "our DFT code", "known_error": "In our tests on 61 crystals, our DFT code and VASP agreed within 0.05 eV on a centre and 1 point on a share nine times in ten, but another choice of orbitals often changes a share by 10 to 60% of itself, and typically moves a centre by 0.1 eV, or by 0.3 for an early metal's d and 0.7 for a metal's p."}, "notes": ["Our DFT code projects the states on free atoms' orbitals, made orthogonal by Löwdin's method, and our own script averages over energy, so counts and shares are approximate.", "A shell's centre is the mean energy of the middle 80% of its filled states, over all its element's atoms, and its marks are the means around their 10% and 90% points. Its count includes its share of the bonds, so a formally empty shell has one too.", "Energies are from the valence-band top, and states are counted down to −17 eV. A shell may have gaps between its marks, so its centre is a mean and needn't be a level. Weight in a distant band can pull a mark far out, and the centre too.", "The shares of the highest filled and the lowest empty state are means over any states that are degenerate with them. Those within 0.3 eV can differ, since a flatter band nearby can outweigh that state.", "The rest of the states lies in shells that aren't named, such as most elements' outer s, or in no orbital, as between the atoms. Most metals' empty p shells aren't projected on, so their neighbours' counts and shares take in part of that weight.", "The d shell of Y is wide enough to take in part of the neighbours' states, so its weight in the filled states can be too high.", "The remaining notes are on the crystal's structure and ground state.", "The gap in r²SCAN is typically 20 to 30% too narrow, by our tests."], "values": {"filled_shells": {"Y 4d": {"electrons_per_atom": 1.7, "centre_eV": null, "lower_mark_eV": null, "upper_mark_eV": -0.8}, "Al 3p": {"electrons_per_atom": 1.6, "centre_eV": null, "lower_mark_eV": null, "upper_mark_eV": -1.8}, "S 3p": {"electrons_per_atom": 4.8, "centre_eV": -1.96, "lower_mark_eV": -3.8, "upper_mark_eV": -0.5}}, "shares_within_0.3_eV_of_the_valence_band_top_percent": {"S 3p": 89, "Y 4d": 9, "the rest": 2}, "shares_within_0.3_eV_of_the_conduction_band_bottom_percent": {"Y 4d": 77, "S 3p": 7, "Al 3p": 4, "the rest": 12}, "shares_of_the_highest_filled_state_percent": {"S 3p": 88, "Y 4d": 9, "the rest": 2}, "shares_of_the_lowest_empty_state_percent": {"Y 4d": 81, "S 3p": 5, "Al 3p": 3, "the rest": 11}}, "structure": {"cell": {"a": 10.691, "b": 13.279, "c": 6.44}, "sites": [["Y", "4a", 0, 0.0988, 0], ["Y", "8b", 0.1846, 0.3997, 0.0864], ["Al", "4a", 0, 0.2995, 0.6271], ["S", "4a", 0, 0.2837, 0.2795], ["S", "4a", 0, 0.4575, 0.7654], ["S", "8b", 0.1627, 0.0296, 0.2924], ["S", "8b", 0.1635, 0.2333, 0.7988]], "relaxed_in": "r²SCAN", "starting_structure": "a calculated one from the Alexandria database"}, "ground_state": {"method": "r²SCAN", "program": "our DFT code", "energy_above_hull_meV_per_atom": 0, "magnetic_order": "none"}, "notes_on_the_results": {"notes": ["Part of Y 4d lies far down, among the s bands, which pull its lower mark down to −11.4 eV, and can pull its centre too, which comes out at −3.15 eV, so neither is given as a value.", "Part of Al 3p lies far down, among the s bands, which pull its lower mark down to −12.1 eV, and can pull its centre too, which comes out at −6.34 eV, so neither is given as a value."]}, "run_times": {"this_property": ["Our DFT code, r²SCAN single point with density of states (20 atoms, 36 k-points, 441-point k-mesh for the density of states): 52 s on 16 vCPUs (AMD EPYC)."]}}